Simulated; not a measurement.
{"property": "capture of carriers at a defect's level", "host": "diamond", "formula": "C", "space_group": "Fd-3m", "defect": "Ge on a site of C next to Sn on a site of C", "symbol": "Ge_C–Sn_C", "level": "(+2/+1)", "series": ["Capture at the levels of Ge_C–Sn_C in diamond", "Capture at the (+2/+1) level of Ge_C in diamond, alone and with a neighbouring defect", "Capture at the (+2/+1) level of Sn_C in diamond, alone and with a neighbouring defect"], "method": "Every value is calculated by DFT, and not measured, in our plane-wave PAW DFT code. Each is under its method's name: the screened hybrid HSE06; DD-r²SCAN, which is r²SCAN with a share of 1/ε∞ = 0.173 of unscreened exact exchange; the middle-range hybrid HISS; or plain r²SCAN, whose gap is too narrow. The cell has 216 sites, on r²SCAN's lattice, with a shifted 2×2×2 k-mesh and smooth cutoffs centred on 390 eV (HSE06, DD-r²SCAN, HISS and r²SCAN). Each charge's start came from a search of many sites, shapes and spins in r²SCAN and HSE06, on an earlier build. HSE06 relaxed those starts. To find two states that a downhill path joins, one charge's structure is then given the other charge and relaxed. Each method relaxed both states at those spins, and followed each along the line through the minima, with closed shells kept unpolarised. Lower electronic states were searched for at both minima's structures, and not at the other points. The points take a looser SCF tolerance than the default, which moved a test's energy by under 0.2 meV. Where the carrier leaves its orbital on the defect, the difference of the two curves is extended as a straight line. Levels have Kumagai and Oba's correction (Phys. Rev. B 89, 195205), and count from that method's own band edges. Cross-sections follow Alkauskas, Yan and Van de Walle (Phys. Rev. B 90, 075202), on each method's anharmonic curves. All take HSE06's electron–phonon coupling with the bands within 26 meV of the edge, uncorrected for the cell's charge, and a point charge's Sommerfeld factor at HSE06's harmonic mean mass. That analysis is by our own code. There is no spin–orbit coupling, dispersion term, vibrational entropy or narrowing of the gap by vibrations.", "lab_check": {"result": "This kind missed most of the marks that were set before it was compared with measurements. Only its levels passed. The figures are HSE06's, mostly for Si, Ge and GaN, and no gate oxide or silicon nitride was checked.", "levels": "Passed in HSE06 and DD-r²SCAN, and missed in the other two. 55 of 57 were found, and missed by 0.13 eV on average (10% of the gap), and by up to 0.67. DD-r²SCAN's missed by 0.13, HISS's by 0.18 and r²SCAN's by 0.28. Differences within a host missed by 0.14 eV, which is 90% of their mean size, though those over 0.2 eV had the right sign in 93% of pairs. The only three in oxides (Ga₂O₃ and ZnO) were all about 0.4 eV too shallow (34 to 71% of their depth). HSE06's gaps of GaN and AlN are 8% too narrow, and the other hybrids' 5 to 16% too wide. Oxides' gaps may be further off.", "relaxation_energies": "Missed. 20 were too large by 0.17 eV on average (53% of the measured mean), as an offset and not a factor, and the other hybrids' were larger still. In GaN about 0.07 eV of that comes from how the measured ones are defined. Changes within a host were good to 28%, and those over 0.1 eV had the right sign in 96% of pairs. Ten phonon energies were 37% too low, largely as they leave out the ions beyond the cell.", "light": "Missed. All 16 energies were too low, by 0.45 eV on average (17%; DD-r²SCAN's missed by 12% and HISS's by 11%) and by up to 1.3 in ZnO, though changes over 0.2 eV within a host all had the right sign. Ten widths in GaN were within 11% on average, but their order was unreliable.", "cross_sections": "Missed badly. 30 of 44 got a value. The 16 that release under three times their relaxation energy were off by a median factor of 10, and by up to 10⁵. The other 14 were off by a median factor of about 6,000, and by up to 10¹⁰ or more, nearly all too low, as were all 7 at attractive centres.", "barriers": "Missed. The cross-sections' own had a value for only 11, which missed by 0.02 eV on average, or as much as their size. Of the 16 classical barriers on the curves, 8 were under 0.1 eV, and the rest were 0.12 to 2.3 eV. So a high barrier or a small cross-section here doesn't show that the real capture is slow."}, "known_error": "A random sample, of 69 levels of 25 defects, was repeated in HSE06 in a cell about twice as large, at one k-point. In gaps over 2 eV the levels moved by 0.3% of the gap on average, the relaxation energies by 1.5% of their mean and the barriers by 5% of theirs. In narrower gaps those were 1.3%, 7% and 27%, the last mostly in a few cases. Cross-sections typically moved under twofold, but at worst by over 10⁵ (in Ge). By the later, fuller set of those repeats, about one in nine distances between the minima, and one in seven Huang–Rhys factors, moved by 10% or more. Searching 26 crossings in all coordinates changed their barriers by about 20% of their mean, and lowered 5 by over 0.1 eV. In a small cell, VASP's HSE06 repeated 172 sums of the two relaxation energies to 0.3% of their mean in the wider gaps, and to 0.5% in the narrower. In one more it ended in another electronic state, and was 55% higher. A barrier that rests on an extended curve is rough. Searching 61 defects again, with three times the random moves, found a lower state at 7 of their 183 stable charges (4%).", "definitions": "Q is the mass-weighted distance along the straight line from the higher charge's minimum (x = 0) to the lower's (x = 1). A charge's relaxation energy is its energy at the other's structure above its own minimum. Its phonon energy is from the cell's curvature along Q about that minimum, and its Huang–Rhys factor counts the phonons in its relaxation. A barrier on the curves is the least classical energy at which the two states meet, with the carrier at its band's edge. Tunnelling or a crossing off the line can make a real activation energy far lower, and a repulsive centre's field adds to it. Marcus's is (released − λ)²/4λ, for the mean relaxation energy λ, where the two are within twofold. A capture is inverted if it releases more than the final charge's relaxation energy. Light's energies are vertical ones, between the level and that band's edge. They're given where they lie in the gap and both charges keep the carrier on the defect, and don't show that it glows. A width is at half height, for a Gaussian. It takes one vibration along the line for all those in the cell, and so is narrower than they would give wherever soft and stiff ones both take part. A cross-section is for direct capture by many phonons alone, into one final structure, and is the coefficient over √(3kT/m), with the density-of-states mass. It leaves out capture through excited or hydrogen-like states, other vibrations, Auger capture and light, so a real one can be far larger. The carrier is taken to be in its band, though many oxides trap holes by themselves. A host's atom between the sites, with an empty site beside it, has sometimes just swung aside by about 1 Å, with its bonds whole. A small v is a vacancy.", "notes_with_values_in_HSE06_unless_they_name_another_method": ["Some of these results are doubtful; see the notes after them."], "band_gap_eV": {"HSE06": 5.29, "DD-r²SCAN": 5.59, "HISS": 6.02, "r²SCAN": 4.36}, "level_above_valence_band_eV": {"HSE06": 0.41, "DD-r²SCAN": 0.49, "HISS": 0.61, "r²SCAN": -0.01}, "distance_between_the_minima_u½Å": {"HSE06": 1.66, "DD-r²SCAN": 1.77, "HISS": 1.77, "r²SCAN": 1.41}, "longest_move_of_an_atom_Å": {"HSE06": 0.16, "DD-r²SCAN": 0.17, "HISS": 0.17, "r²SCAN": 0.14}, "states": [{"charge": 2, "net_spin_μB": 0, "structure_in_HSE06": "One Ge lies 0.58 Å from a 4-fold site of C, with 6 C at 1.74 to 2.16 Å and 1 Sn at 2.29 Å. One Sn lies on a 4-fold site of C, with 6 C at 1.87 to 2.46 Å and 1 Ge at 2.29 Å. Those two atoms are 2.29 Å apart.", "relaxation_energy_eV": {"HSE06": 0.38, "DD-r²SCAN": 0.38, "HISS": 0.43, "r²SCAN": 0.31}, "phonon_energy_meV": {"HSE06": 33, "DD-r²SCAN": 31, "HISS": 33, "r²SCAN": 35}, "Huang_Rhys_factor": {"HSE06": 11.0, "DD-r²SCAN": 12.0, "HISS": 13.0, "r²SCAN": 8.7}}, {"charge": 1, "net_spin_μB": 1, "structure_in_HSE06": "One Ge lies 0.41 Å from a 4-fold site of C, with 6 C at 1.75 to 2.29 Å and 1 Sn at 2.19 Å. One Sn lies on a 4-fold site of C, with 6 C at 1.86 to 2.43 Å and 1 Ge at 2.19 Å. Those two atoms are 2.19 Å apart.", "relaxation_energy_eV": {"HSE06": 0.47, "DD-r²SCAN": 0.49, "HISS": 0.54, "r²SCAN": 0.39}, "phonon_energy_meV": {"HSE06": 39, "DD-r²SCAN": 38, "HISS": 40, "r²SCAN": 42}, "Huang_Rhys_factor": {"HSE06": 12.0, "DD-r²SCAN": 13.0, "HISS": 14.0, "r²SCAN": 9.2}}], "electron_capture": {"reaction": "Ge_C–Sn_C(+2) + e⁻ → Ge_C–Sn_C(+1)", "centre": "attractive", "energy_released_eV": {"HSE06": 4.88, "DD-r²SCAN": 5.1, "HISS": 5.41, "r²SCAN": 4.37}, "barrier_rests_on_an_extended_curve_in": "HSE06, DD-r²SCAN, HISS and r²SCAN", "barrier_on_the_curves_eV": {"HSE06": "over 2.5", "DD-r²SCAN": "over 2.5", "HISS": "over 2.5", "r²SCAN": "over 2.5"}, "Marcus's_barrier_eV": {"HSE06": "over 2.5", "DD-r²SCAN": "over 2.5", "HISS": "over 2.5", "r²SCAN": "over 2.5"}, "emitted_light_eV": {"HSE06": 4.42, "DD-r²SCAN": 4.61, "HISS": 4.87, "r²SCAN": 3.98}, "its_width_at_0_K_eV": {"HSE06": 0.32, "DD-r²SCAN": 0.32, "HISS": 0.35, "r²SCAN": 0.3}, "absorbed_light_that_frees_the_carrier_eV": {"HSE06": 5.26, "DD-r²SCAN": 5.48, "HISS": 5.84}, "doubts_on_the_cross_section": "In HSE06 the capture releases over three times its relaxation energy, where one vibration gives far too little, and other routes usually take over. An attractive centre often captures much faster through its hydrogen-like states.", "direct_multiphonon_cross_section_at_300_K_cm²": {"HSE06": "under 1e-24", "DD-r²SCAN": "under 1e-24", "HISS": "under 1e-24", "r²SCAN": "under 1e-24"}, "in_HSE06": {"coupling_eV_per_u½Å": 0.091, "coupling_taken_at": "Ge_C–Sn_C(+1)", "Sommerfeld_factor_at_300_K": 34.0}}, "hole_capture": {"reaction": "Ge_C–Sn_C(+1) + h⁺ → Ge_C–Sn_C(+2)", "centre": "repulsive", "energy_released_eV": {"HSE06": 0.41, "DD-r²SCAN": 0.49, "HISS": 0.61, "r²SCAN": -0.01}, "barrier_on_the_curves_eV": {"HSE06": 0.0, "DD-r²SCAN": 0.01, "HISS": 0.03, "r²SCAN": 0.09}, "Marcus's_barrier_eV": {"HSE06": 0.0, "DD-r²SCAN": 0.0, "HISS": 0.01, "r²SCAN": 0.09}, "emitted_light_eV": {"DD-r²SCAN": 0.11, "HISS": 0.18}, "absorbed_light_that_frees_the_carrier_eV": {"HSE06": 0.88, "DD-r²SCAN": 0.98, "HISS": 1.15, "r²SCAN": 0.38}, "direct_multiphonon_cross_section_at_300_K_cm²": {"HSE06": 1.1e-17, "DD-r²SCAN": 1e-17, "HISS": 6.8e-18, "r²SCAN": 8.4e-20}, "its_range_among_the_hybrids_in_decades": 0.2, "in_HSE06": {"coupling_eV_per_u½Å": 0.041, "coupling_taken_at": "Ge_C–Sn_C(+2)", "Sommerfeld_factor_at_300_K": 0.00097, "coefficient_at_300_K_cm³_per_s": 1.6e-10, "cross_section_cm²": {"150 K": 1.5e-18, "450 K": 2.4e-17}, "its_activation_energy_near_300_K_eV": 0.06}}, "agreement_between_methods": {"the_level_lies": {"in the gap's lower half": "HSE06, DD-r²SCAN and HISS", "outside the gap": "r²SCAN"}, "the_lower_barrier_on_the_curves_is": {"the hole's": "HSE06, DD-r²SCAN, HISS and r²SCAN"}, "the_electron's_capture_is": {"inverted": "HSE06, DD-r²SCAN, HISS and r²SCAN"}, "the_hole's_capture_is": {"inverted": "HSE06, DD-r²SCAN and HISS", "not inverted": "r²SCAN"}, "range_of_λ_among_the_hybrids_as_percent_of_its_mean": 14}, "atoms_in_HSE06": {"orbital_that_takes_the_carrier": "By Löwdin's projections at x = 0.5 and one k-point, which can make like atoms differ, it has 26% on Ge1 (mostly p) and 23% on Sn1 (mostly p), and 3% on the half of the atoms that is furthest from the defect.", "bonds_and_near_distances_that_change_most_Å_from_+2_to_+1": ["C9–Ge1 2.162 → 2.290", "C8–Ge1 2.162 → 2.290", "C7–Ge1 2.162 → 2.290", "Ge1–Sn1 2.286 → 2.189", "C8–C2 1.602 → 1.545", "C9–C1 1.602 → 1.545"], "columns": "atom | place at x = 0, in Å from the defect's middle | move to x = 1, in Å | moments at x = 0 and 1, in μB", "nearest_atoms": ["Ge1 | 0.66 -0.66 0.66 | -0.09 0.09 -0.09 | 0.00 0.22", "Sn1 | -0.66 0.66 -0.66 | -0.04 0.04 -0.04 | 0.00 0.22", "C1 | 1.34 -1.34 -0.80 | 0.04 -0.04 0.04 | 0.00 0.04", "C2 | -0.80 -1.34 1.34 | 0.04 -0.04 0.04 | 0.00 0.04", "C3 | 1.34 0.80 1.34 | 0.04 -0.04 0.04 | 0.00 0.04", "C4 | -1.64 -0.60 -1.64 | -0.02 0.01 -0.02 | 0.00 0.04", "C5 | -1.64 1.64 0.60 | -0.02 0.02 -0.01 | 0.00 0.04", "C6 | 0.60 1.64 -1.64 | -0.01 0.02 -0.02 | 0.00 0.04", "C7 | 2.17 -0.29 2.17 | 0.01 0.00 0.01 | 0.00 0.03", "C8 | 0.29 -2.17 2.17 | 0.00 -0.01 0.01 | 0.00 0.03", "C9 | 2.17 -2.17 0.29 | 0.01 -0.01 0.00 | 0.00 0.03"]}, "curves_in_HSE06": {"columns": "x | Q in u½Å | the cell's energy in eV above its own minimum, of Ge_C–Sn_C(+2) | of Ge_C–Sn_C(+1). Brackets mark a point that the curve leaves out, as one charge's electrons are changing their state there or before it, and a dash one that wasn't obtained.", "points": ["-2.48 | -4.13 | 2.621 | –", "-1.87 | -3.12 | 1.422 | (3.366)", "-1.26 | -2.10 | 0.616 | 2.183", "-0.62 | -1.03 | 0.143 | 1.169", "0.00 | 0.00 | 0.000 | 0.468", "0.25 | 0.42 | 0.023 | 0.269", "0.50 | 0.83 | 0.093 | 0.123", "0.75 | 1.25 | 0.209 | 0.031", "1.00 | 1.66 | 0.376 | 0.000", "1.53 | 2.55 | 0.912 | 0.155", "2.03 | 3.38 | 1.685 | 0.623", "2.52 | 4.19 | 2.723 | 1.423", "3.00 | 4.99 | (4.098) | 2.623"]}, "host_crystal": {"primitive_cell_Å": ["0.0000 1.7799 -1.7799", "-1.7799 -1.7799 0.0000", "0.0000 1.7799 1.7799"], "supercell_matrix": [[-3, 0, 3], [-3, 0, -3], [-3, -6, -3]], "nearest_image_Å": 10.7, "means_over_directions_in_r²SCAN": {"optical_permittivity": 5.78, "static_permittivity": 5.78}, "masses_of_one_band_and_valley_in_HSE06": {"electron": {"density_of_states": 0.48, "harmonic_mean": 0.37}, "hole": {"density_of_states": 0.61, "harmonic_mean": 0.33}}}, "notes_on_the_results": {"notes_with_values_in_HSE06_unless_they_name_another_method": ["In the search for starts this pair at +2 and +1 lay above its separated parts at every Fermi level, so there it isn't bound, and would last only while they can't move.", "In r²SCAN the level lies outside the gap, so one of the two charges would give up its carrier to a band."]}, "run_times": ["HSE06 relaxation and search for lower electronic states in our DFT code, 3 runs (216 atoms): 23 to 38 s each on one H100.", "HSE06 in our DFT code: both charges' relaxations, the points of both curves, and the searches for lower electronic states (216 atoms): 175 s on one H100.", "HSE06 relaxation of the perfect supercell, and band edges in the primitive cell, in our DFT code (216 atoms): 9 s on one H200.", "HSE06 electron–phonon couplings with the band edges in our DFT code (216 atoms): 95 s on one H100.", "DD-r²SCAN in our DFT code: both charges' relaxations, the points of both curves, and the searches for lower electronic states (216 atoms): 186 s on one H100.", "DD-r²SCAN relaxation of the perfect supercell, and band edges in the primitive cell, in our DFT code (216 atoms): 15 s on one H200.", "HISS in our DFT code: both charges' relaxations, the points of both curves, and the searches for lower electronic states (216 atoms): 252 s on one H100.", "HISS relaxation of the perfect supercell, and band edges in the primitive cell, in our DFT code (216 atoms): 27 s on one H200.", "r²SCAN in our DFT code: both charges' relaxations, the points of both curves, and the searches for lower electronic states (216 atoms): 855 s on 32 vCPUs (Intel Xeon 6975P-C).", "r²SCAN relaxation of the perfect supercell, and band edges in the primitive cell, in our DFT code (216 atoms): 27 s on 32 vCPUs (Intel Xeon)."]}